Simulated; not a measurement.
{"subject": "A step of wet etching: the Si–Si bond of SiH₃–SiH₃, attacked in water by H₂O₂ with HF, as an oxidant, with 3 further water molecules", "context": "The cluster is a free molecule that stands for one site of silicon, with no lattice to hold it. The etchant is met in mixtures of HF and H₂O₂. Clusters and etchants are crossed systematically, so this needn't be a workable etch, and one step's rate isn't a film's etch rate.", "cluster_smiles": "[SiH3:1][SiH3:2]", "etchant_smiles": "[OH:3][OH:4].F", "numbered_atoms": "1 is the centre, 2 leaves it, and 3 or an atom like it attacks, and parts from 4. Protons on N, O, S and halogens are free to move, so the names are of the starting forms.", "total_charge": 0, "method": {"search": "A learned potential (OrbMol-v2), with a correction for the solvent that we fitted to DFT, searched at random for the complexes, intermediates and saddles, with protons passing directly or by way of the other molecules. It kept only paths on which the named etchant breaks the named bond, though a water may bind the centre too, and which leave the cluster's other bonds whole. So an attack by another of the molecules, on another bond or on a capping group may be faster. Most of that search ran on a quicker network that we taught to copy the potential, which then refined the lowest. All structures are closed shells, so no path by way of radicals, or of the solid's own electrons and holes, was searched.", "structures_and_vibrations": "B3LYP-D4 in PySCF, in a C-PCM continuum of water with SMD's radii (but at least 2 Å for metals), then converged the lowest candidates, followed each saddle downhill to both its ends by relaxations in short steps, and gave the vibrations, by differences of its forces. Its basis is def2-SVP on H to F, and def2-TZVP on heavier atoms without the main groups' f functions, with diffuse functions on N, chalcogens and halogens. Every structure, vibration and energy here is from DFT or beyond. ", "energies": "Final energies are single points by PySCF, in the def2-TZVPD basis with density fitting, in SMD's continuum of water at 25 °C, with SMD18's radii for Br and I and at least 2 Å for each metal. Elements past Kr have def2's scalar-relativistic core potentials, and there is no other relativity, no spin–orbit coupling and no counterpoise correction. The second continuum is C-PCM, with 1.2 times the van der Waals radii (1.32 Å for H, and at least 2.4 Å for metals) and no surface tensions. The values in a vacuum are on the same structures. There most ions with two or more negative charges don't bind their last electrons, which only the basis holds in. CCSD(T) is a composite estimate of its basis limit in a vacuum, with ωB97M-V's solvation energy added: Hartree–Fock in quadruple zeta, MP2's correlation extrapolated from triple and quadruple zeta (both by PySCF), and Psi4's DLPNO-CCSD(T) less its local MP2 in triple zeta, with its normal cut-offs, but for a tight one on pairs and looser ones on triples. The bases are jun-cc-pV(n+d)Z for H, B to F and Al to Cl, cc-pwCVnZ for the d block, and aug-cc-pwCVnZ less its highest diffuse shell for the heavier p block, with core potentials from Cu on. The d block's outer cores and the heavier p block's d shells are correlated, and other cores are frozen. On 14 small reactions of ours, the local approximation was 0.014 eV (0.6% of their mean size) from canonical CCSD(T) on average, and at most 0.04 eV (3%), and bound every complex a little too weakly.", "charges_and_bond_orders": "Charges, Wiberg's bond orders (both in intrinsic atomic orbitals) and frontier levels are ωB97M-V's in SMD. Atoms are numbered by their lines in that point's own structure, and angles are in degrees.", "free_energies": "A free energy adds to each method's energy the zero-point and thermal terms of a rigid rotor and harmonic oscillator, with Grimme's free-rotor entropy for soft modes, at 1 mol/L. Each state is the lowest arrangement that was found for it, with no symmetry number or entropy of conformers, so values are for one bond. Changes of conformer and of hydrogen bonds, the moves of protons away from an intermediate's centre or within the reactants' and products' complexes, and a metal's uptake of water are all taken to be fast.", "barriers_and_rates": "The barrier is the largest rise in free energy along the path, from the separate reactants, their complex, or any intermediate that is reached before that rise's top. B3LYP-D4, with estimated thermal terms, judges which minima off the path are so reached. But where such a minimum seemed deep enough to raise the barrier, and its way in lay within about 30 kJ/mol of that top, ωB97M-V at 25 °C settles it for all methods. Every method's barrier is along the path that is lowest by ωB97M-V, which needn't be its own lowest. Rates are Eyring's, with no tunnelling or recrossing. The continuum is that of pure water at 25 °C at every temperature, which is a rough stand-in for a hot or concentrated bath, and its own entropy is counted in the energy. Bringing molecules together costs a gas's entropy here, so a barrier from the separate reactants probably grows too fast with temperature, by roughly 15 kJ/mol in 100 K, and these rates give no reliable activation energy."}, "known_errors": "These calculations missed their check against measurements, in every method. On 31 measured rates of molecules in water, ωB97M-V's barriers are 13 kJ/mol (17%) off on average, which is over a hundredfold in rate. It orders 49 of 53 clearly different pairs of molecules' rates rightly, but its differences are about as far off as the measured ones are large. Against 19 etch rates of Si, Ge and their compounds, each taken as one site's barrier, it's 27 kJ/mol (30%) off, and orders only 16 of 21 clear pairs rightly, so it doesn't predict selectivities. Its 22 activation energies are 30 kJ/mol (51%) too low on average. No molecule tested an oxidation, fluoride's attack on Si, or any bond of Si or Ge but Si–O, and nothing tested HfO₂, ZrO₂, a low-k film or any III–V compound but AlN. For Si–Si and Si–H bonds, ωB97M-V's barriers are 4 kJ/mol (5%) off on average against five etch rates of silicon, in baths with no oxidant. In our oxidations by peroxides, ωB97M-V is on average 14 kJ/mol (about 12% of the barrier) above CCSD(T) at 100 highest saddles whose O–O is over 1.7 Å, by up to 49, but on average level with it at 292 shorter ones. So a barrier with a long O–O is probably too high, and its choice between two mechanisms with unlike O–O lengths is unreliable. The products' complex is the lowest oxidised form that was found, which may lie further steps beyond the last saddle. In our own tests, three new searches in place of the one, with an earlier and less thorough way of following them up, moved 102 barriers by 4 kJ/mol (6%) on average, 13 of them by over 10, and by at most 26. Converging and vibrating the structures again in a triple-zeta basis on every atom moved 21 smaller cases' barriers by 1.2 kJ/mol (1.4%) on average, and by at most 4. The forces leave out the grid's response. Adding it, on a finer grid, moved 34 structures' free energies by 0.3 kJ/mol on average (0.4% of a typical barrier), and by at most 3.", "separate_reactants": {"about": "The zero of every level is the cluster alone at 1 mol/L, and the etchant together with its waters at 1 mol/L, each in the continuum. That leaves out the coming together of HF and H₂O₂ from a dilute bath, whose free energy is +10 kJ/mol by ωB97M-V at 1 mol/L, from three waters round each.", "cluster": {"centre": "Si1", "centre's_charge": 0.39, "centre's_neighbours": [{"atoms": "Si1–Si2", "group": "SiH₃, which leaves", "length_ang": 2.348, "bond_order": 1.01, "charge": 0.39}, {"atoms": "Si1–H3", "group": "H", "length_ang": 1.487, "bond_order": 0.96, "charge": -0.13, "angle_from_the_leaving_atom": 110}, {"atoms": "Si1–H4", "group": "H", "length_ang": 1.487, "bond_order": 0.96, "charge": -0.13, "angle_from_the_leaving_atom": 110}, {"atoms": "Si1–H5", "group": "H", "length_ang": 1.487, "bond_order": 0.96, "charge": -0.13, "angle_from_the_leaving_atom": 110}], "highest_filled_eV": -10.248, "lowest_empty_eV": 1.155}, "etchant_with_its_waters": {"molecules": "H₂O₂ + HF + 3 H₂O", "highest_filled_eV": -10.851}}, "mechanism": "oxidation in one step", "lowest_path_found": [{"point": "the reactants' complex", "molecules": "Si₂H₆ + H₂O₂ + HF + 3 H₂O", "free_energy_at_25_C_kJ_per_mol": {"ωB97M-V": 27.0, "PBE0-D3(BJ)": 26.2, "r²SCAN-D4": 27.9, "LC-ωPBE-D3(BJ)": 24.7, "CCSD(T)": 28.4, "ωB97M-V in C-PCM": 32.2}, "energy_without_thermal_terms_by_ωB97M-V_kJ_per_mol": -13.2, "centre": "Si1", "centre's_charge": 0.39, "centre's_neighbours": [{"atoms": "Si1–Si2", "group": "SiH₃, which leaves", "length_ang": 2.348, "bond_order": 1.01, "charge": 0.38}, {"atoms": "Si1–H9", "group": "H", "length_ang": 1.488, "bond_order": 0.96, "charge": -0.13, "angle_from_the_leaving_atom": 109}, {"atoms": "Si1–H10", "group": "H", "length_ang": 1.486, "bond_order": 0.96, "charge": -0.13, "angle_from_the_leaving_atom": 110}, {"atoms": "Si1–H11", "group": "H", "length_ang": 1.484, "bond_order": 0.96, "charge": -0.13, "angle_from_the_leaving_atom": 112}]}, {"point": "saddle 1", "what": "Between the two ends of its descents, Si1–O4 forms, Si2–O4 forms, Si1–Si2 breaks, O3–O4 breaks, H16 moves from O7 to F5, H21 moves from O4 to O7, H22 moves from O8 to O3 and H23 moves from F5 to O8.", "unstable_mode_per_cm": "543i", "that_mode_mostly_changes": ["O3–O4", "Si2–O4"], "free_energy_at_25_C_kJ_per_mol": {"ωB97M-V": 133.3, "PBE0-D3(BJ)": 117.1, "r²SCAN-D4": 85.9, "LC-ωPBE-D3(BJ)": 151.6, "CCSD(T)": 133.7, "ωB97M-V in C-PCM": 142.8}, "energy_without_thermal_terms_by_ωB97M-V_kJ_per_mol": 89.9, "centre": "Si1", "centre's_charge": 0.64, "centre's_neighbours": [{"atoms": "Si1–Si2", "group": "SiH₃, which leaves", "length_ang": 2.443, "bond_order": 0.74, "charge": 0.33}, {"atoms": "Si1–O4", "group": "O(O)", "length_ang": 1.818, "bond_order": 0.44, "charge": -0.57, "hydrogen_bonds_accepted": 1, "angle_from_the_leaving_atom": 73}, {"atoms": "Si1–H9", "group": "H", "length_ang": 1.493, "bond_order": 0.91, "charge": -0.18, "angle_from_the_leaving_atom": 121}, {"atoms": "Si1–H10", "group": "H", "length_ang": 1.497, "bond_order": 0.91, "charge": -0.19, "angle_from_the_leaving_atom": 126}, {"atoms": "Si1–H11", "group": "H", "length_ang": 1.546, "bond_order": 0.78, "charge": -0.25, "angle_from_the_leaving_atom": 84}], "other_changing_bonds": [{"atoms": "Si2–O4", "length_ang": 2.583, "bond_order": 0.17}, {"atoms": "O3–O4", "length_ang": 1.635, "bond_order": 0.78}, {"atoms": "O3–H22", "length_ang": 1.443, "bond_order": 0.23}, {"atoms": "F5–H16", "length_ang": 1.061, "bond_order": 0.49}, {"atoms": "O7–H16", "length_ang": 1.318, "bond_order": 0.33}, {"atoms": "O8–H22", "length_ang": 1.059, "bond_order": 0.6}]}, {"point": "the products' complex", "molecules": "Si₂H₆O + HF + 4 H₂O", "free_energy_at_25_C_kJ_per_mol": {"ωB97M-V": -481.1, "PBE0-D3(BJ)": -459.3, "r²SCAN-D4": -468.8, "LC-ωPBE-D3(BJ)": -473.1, "CCSD(T)": -487.8, "ωB97M-V in C-PCM": -480.8}, "energy_without_thermal_terms_by_ωB97M-V_kJ_per_mol": -528.4, "centre": "Si1", "centre's_charge": 1.02, "centre's_neighbours": [{"atoms": "Si1–Si2", "group": "SiH₃(O), which leaves", "length_ang": 3.113, "bond_order": 0, "charge": 1.02}, {"atoms": "Si1–O4", "group": "O(Si)", "length_ang": 1.662, "bond_order": 0.71, "charge": -1.01, "hydrogen_bonds_accepted": 1}, {"atoms": "Si1–H9", "group": "H", "length_ang": 1.482, "bond_order": 0.91, "charge": -0.18}, {"atoms": "Si1–H10", "group": "H", "length_ang": 1.482, "bond_order": 0.92, "charge": -0.16}, {"atoms": "Si1–H11", "group": "H", "length_ang": 1.478, "bond_order": 0.93, "charge": -0.16}]}], "barrier": {"at_25_C_kJ_per_mol": {"ωB97M-V": 133.3, "PBE0-D3(BJ)": 117.1, "r²SCAN-D4": 85.9, "LC-ωPBE-D3(BJ)": 151.6, "CCSD(T)": 133.7, "ωB97M-V in C-PCM": 142.8}, "range_over_the_methods_kJ_per_mol": 65.7, "that_range_as_percent_of_ωB97M-V's_barrier": 49, "by_ωB97M-V_it_runs": "from the separate reactants to saddle 1", "its_parts_by_ωB97M-V_kJ_per_mol": {"energy_in_a_vacuum": 111.6, "the_continuum": -21.7, "zero_point_energy": -3.5, "thermal_enthalpy": -0.4, "minus_T_times_entropy": 47.3}, "the_same_rise_by_the_structures'_B3LYP-D4_kJ_per_mol": 124.8}, "rates": [{"celsius": 25, "barrier_by_ωB97M-V_kJ_per_mol": 133.3, "log10_of_the_rate_per_second_with_1_mol_per_L_of_etchant_with_its_parts_together": {"ωB97M-V": -10.6, "PBE0-D3(BJ)": -7.7, "r²SCAN-D4": -2.3, "LC-ωPBE-D3(BJ)": -13.8, "CCSD(T)": -10.6, "ωB97M-V in C-PCM": -12.2}}, {"celsius": 80, "barrier_by_ωB97M-V_kJ_per_mol": 142.6, "log10_of_the_rate_per_second_with_1_mol_per_L_of_etchant_with_its_parts_together": {"ωB97M-V": -8.2, "PBE0-D3(BJ)": -5.8, "r²SCAN-D4": -1.2, "LC-ωPBE-D3(BJ)": -10.9, "CCSD(T)": -8.3, "ωB97M-V in C-PCM": -9.6}}], "net_reaction": {"about": "That bond's reaction with the neutral reagent, between separate molecules in the continuum with no explicit water, each at 1 mol/L but for water, which is pure. The path's own products may differ from these, as by taking up water. Against eight measured equilibria, ωB97M-V's net reactions are 28 kJ/mol (109%) too favourable for the four in which HF replaces a borate's OH, and 6 (47%) off on average for the rest.", "smiles": "OO + [SiH3][SiH3] >> O + [SiH3]O[SiH3]", "free_energy_at_25_C_kJ_per_mol": {"ωB97M-V": -502.7, "PBE0-D3(BJ)": -475.6, "r²SCAN-D4": -489.2, "LC-ωPBE-D3(BJ)": -490.9, "CCSD(T)": -512.1, "ωB97M-V in C-PCM": -504.9}, "energy_without_thermal_terms_by_ωB97M-V_kJ_per_mol": -517.6}, "other_saddles_or_held_points": {"about": "These are the structures' own B3LYP-D4 energies, with no thermal terms, above the reactants' complex. None is on the paths above.", "list": [{"between": ["the reactants' complex", "an adduct"], "is_a_saddle": true, "energy_kJ_per_mol": 81.0, "changing_bonds_ang": ["Si–O 2.12", "O–H 1.49", "F–H 1.10", "F–H 1.65", "O–H 1.40", "O–H 1.25", "O–H 1.04", "O–H 1.08"]}, {"between": ["the products' complex", "an adduct"], "is_a_saddle": true, "energy_kJ_per_mol": 95.7, "changing_bonds_ang": ["Si–Si 2.44", "Si–O 1.81", "Si–O 2.62", "O–O 1.64", "O–H 1.39", "O–H 1.08"]}]}, "starts_in_the_search": 8189, "series": ["Si–SiH₃, with H or SiH₃ on the centre, in which what changes is the number of SiH₃ groups on the centre", "Si–SiH₃, with H or OH on the centre, in which what changes is the number of OH groups on the centre", "Si–SiH₃, with H or F on the centre, in which what changes is the number of F groups on the centre", "MH₃–M′H₃, in which what changes is the elements M and M′", "Si–SiH₃, with H or NH₂ on the centre, in which what changes is the number of NH₂ groups on the centre", "SiH₃–SiH₃ with each etchant"], "structures_ang": {"the separate cluster": ["Si 0.959 0.636 -0.232", "Si -0.959 -0.636 0.233", "H 0.786 1.385 -1.506", "H 1.211 1.614 0.860", "H 2.148 -0.247 -0.360", "H -1.225 -1.594 -0.873", "H -0.777 -1.407 1.492", "H -2.143 0.249 0.387"], "the reactants' complex": ["Si -0.923 1.799 -1.987", "Si 0.911 0.333 -2.032", "O -0.949 0.246 1.722", "O -0.225 -0.398 2.787", "F -0.059 -3.313 -0.154", "O 1.616 -1.859 1.481", "O 0.599 2.375 1.240", "O -1.727 -1.574 -0.106", "H -1.695 1.664 -3.251", "H -0.453 3.205 -1.880", "H -1.831 1.510 -0.850", "H 0.474 -1.057 -2.317", "H 1.639 0.345 -0.735", "H 1.857 0.754 -3.100", "H -1.439 -0.880 0.547", "H -0.384 1.044 1.510", "H 1.122 -2.437 0.862", "H 0.456 -0.945 2.299", "H 2.130 -1.267 0.909", "H 0.787 2.855 2.062", "H 1.469 2.091 0.918", "H -2.584 -1.899 0.213", "H -0.790 -2.595 -0.140"], "saddle 1": ["Si 1.791 -0.158 1.882", "Si -0.508 0.470 2.420", "O 1.564 -0.973 -0.954", "O 0.818 -0.343 0.357", "F -0.838 1.316 -2.935", "O -2.318 -1.728 -0.605", "O 0.047 1.939 -0.819", "O -0.498 -1.199 -2.352", "H 2.239 -1.581 1.949", "H 2.825 0.737 1.274", "H 2.077 0.212 3.355", "H -1.678 0.404 1.497", "H -0.840 -0.406 3.583", "H -0.450 1.870 2.934", "H 2.081 -0.207 -1.262", "H -0.433 1.629 -2.006", "H -2.320 -1.036 0.079", "H -3.220 -1.728 -0.966", "H -1.241 -1.412 -1.680", "H 0.841 2.492 -0.905", "H 0.341 1.099 -0.357", "H 0.401 -1.121 -1.796", "H -0.683 -0.278 -2.691"], "the products' complex": ["Si 1.786 -0.020 1.685", "Si -1.246 0.323 2.306", "O 1.593 0.580 -2.347", "O 0.220 0.519 1.547", "F -2.292 1.156 -1.561", "O -1.945 -1.541 -1.190", "O -0.145 1.964 -0.881", "O 0.737 -1.902 -1.631", "H 1.855 -1.449 1.298", "H 2.236 0.140 3.088", "H 2.611 0.800 0.774", "H -2.136 1.396 1.815", "H -1.806 -1.006 1.963", "H -1.058 0.426 3.772", "H 2.504 0.707 -2.039", "H -1.360 1.524 -1.270", "H -2.137 -0.583 -1.290", "H -2.224 -1.760 -0.288", "H 1.140 -2.232 -0.814", "H 0.003 1.594 0.014", "H 0.537 1.502 -1.453", "H -0.224 -1.792 -1.419", "H 1.353 -0.346 -2.077"]}, "run_times": ["search by a learned potential (OrbMol-v2) plus a model of solvation, 2 runs (15 to 23 atoms): 381 to 1,233 s each on 16 vCPUs (AMD EPYC, Intel Xeon).", "convergence of saddles, with the descents to their ends, by B3LYP-D4 in C-PCM water, in PySCF, 7 runs (23 atoms): 201 to 1,073 s each on 8 vCPUs (AMD EPYC, Intel Xeon).", "relaxation of the lowest candidates by B3LYP-D4 in C-PCM water, in PySCF, 2 runs (23 atoms): 271 to 318 s each on 8 vCPUs (Intel Xeon).", "vibrations by B3LYP-D4 in C-PCM water, in PySCF, 3 runs (23 atoms): 387 to 540 s each on 16 vCPUs (AMD EPYC).", "def2-TZVPD single points in PySCF, in four functionals in SMD water, and in ωB97M-V also in C-PCM and a vacuum, 10 runs (3 to 23 atoms): 18 to 663 s each on 4 vCPUs (AMD EPYC, Intel Xeon).", "search by a learned potential (OrbMol-v2) plus a model of solvation, 4 runs (3 to 9 atoms): 10 to 188 s each on 4 vCPUs (AMD EPYC, Intel Xeon).", "relaxation of the lowest candidates by B3LYP-D4 in C-PCM water, in PySCF, 5 runs (3 to 15 atoms): 16 to 128 s each on 4 vCPUs (AMD EPYC).", "vibrations by B3LYP-D4 in C-PCM water, in PySCF, 5 runs (3 to 15 atoms): 7 to 336 s each on 4 vCPUs (AMD EPYC)."]}